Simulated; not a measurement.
{"formula": "SrMg3TiN4", "space_group": "I4_1/a", "property": "refractive index and optical absorption", "method": {"name": "r²SCAN by independent particles, moved to HSE06's gap, without excitons, local fields, phonons or spin–orbit coupling", "program": "dft", "known_error": "In our tests on 54 crystals with direct gaps over 1.2 eV, it missed the refractive index measured below the gap by 3% on average, while Abbe numbers were about a quarter too high, and absorption near the edge was often only half the measured."}, "notes": ["The onsets share the error of HSE06's gap. In our tests on 150 semiconductors to which it gave 1 to 4 eV, HSE06 missed the measured gap by 0.3 eV on average, and was up to about 1 eV too narrow in ionic ones.", "Coordinates of k are in the reciprocal axes of the conventional cell.", "The remaining notes are on the crystal's structure and ground state.", "The gap in r²SCAN is typically 20 to 30% too narrow, by our tests."], "values": {"refractive_index_at_long_wavelengths": 2.27, "electronic_permittivity": 5.14, "refractive_index_at_589_nm": 2.37, "refractive_index_at_589_nm_by_polarisation": {"across c": 2.39, "along c": 2.32}, "birefringence_at_long_wavelengths": 0.053, "birefringence_at_589_nm": 0.071, "abbe_number": 17, "onset_of_direct_absorption_at_1_per_μm_eV": 3.85, "onset_above_band_gap_eV": 0.25, "onset_of_direct_absorption_at_10_per_μm_eV": 4.17, "direct_absorption_at_589_nm_per_μm": 0, "efficiency_of_an_ideal_solar_cell_0.5_μm_thick_by_direct_absorption_percent": 0.2}, "structure": {"origin_choice": 2, "cell": {"a": 11.845, "c": 13.731}, "sites": [["Sr", "16f", 0.2446, 0.0042, 0.3155], ["Mg", "16f", 0.0158, 0.4021, 0.8177], ["Mg", "16f", 0.023, 0.4083, 0.5596], ["Mg", "16f", 0.0237, 0.4078, 0.0626], ["Ti", "16f", 0.0273, 0.4205, 0.31], ["N", "16f", 0.0631, 0.0862, 0.4276], ["N", "16f", 0.0657, 0.0787, 0.1943], ["N", "16f", 0.0758, 0.0759, 0.6864], ["N", "16f", 0.0848, 0.0837, 0.9422]], "relaxed_in": "r²SCAN", "starting_structure": "a guess, made by putting other elements into another crystal's structure, and relaxing or resizing it with learned potentials"}, "ground_state": {"method": "r²SCAN", "program": "dft", "energy_above_hull_meV_per_atom": 0, "magnetic_order": "none"}, "notes_on_the_results": {"notes": ["Every transition is moved up by 0.60 eV, which makes the least direct gap 3.79 eV, as in HSE06. The band gap in HSE06 is 3.60 eV, and without phonons nothing is absorbed between the two.", "The transition across r²SCAN's least direct gap, at a point near k = (0, 0, 0.5), is forbidden or nearly so: its Kane energy 2|p|²/m is under 0.01 eV. The first transition at that point whose mean Kane energy is 1 eV or more lies 0.69 eV higher.", "Some polarisation reaches 1 per μm at 3.84 eV, and at 3.99 eV all of them do, a spread of 0.16 eV. By axis, it is first reached at 3.84 eV across c and 3.99 eV along c.", "Up to 11 eV, the mean ε₂, smoothed by 0.1 eV, has a peak of 8.5 at 5.8 eV."]}, "run_times": {"this_property": ["HSE06 single point with band energies (72 atoms, 2×2×2 k-mesh, bands at 3 k-points): 57 s on 32 vCPUs (Intel Xeon).", "r²SCAN single point with independent-particle optics (72 atoms, 16 k-points, 576 bands, k·p interpolation between the k-points): 65 s on 16 vCPUs (AMD EPYC).", "r²SCAN single point with independent-particle optics (72 atoms, 16 k-points, 1 k-point for the optics, 190 empty bands): 1.7 min on 16 vCPUs (Intel Xeon).", "Together these used 75 vCPU-minutes."]}}